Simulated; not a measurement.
{"material": "amorphous Si₁₈Ge₁₃Se₄₇Te₂₂", "family": "infrared chalcogenide glasses", "design": {"base": "Se", "second": "Te", "second_percent": 22, "third": "Si", "third_percent": 18, "fourth": "Ge", "fourth_percent": 13}, "nominal_atomic_percent": {"Ge": 13.0, "Se": 47.0, "Si": 18.0, "Te": 22.0}, "method": "One cell of this glass, which learned potentials quenched from the melt and DFT then relaxed. One cell's values scatter about the glass's. The melts were cooled under a load, which was chosen to bring six trial glasses near their measured densities. So fast a quench leaves more disorder than a real glass has, and the composition may really crystallise or unmix. VASP then calculated the cells in r²SCAN+rVV10 at one k-point, without spin. A cell counts as relaxed if no force is over 0.15 eV/Å. A learned potential proposes how the ions follow a strain or a field, and directions in which it slides are pinned. That can leave one cell's modulus a fifth too high. The moduli are Voigt's averages, an upper bound. Neighbours are counted within 0.4 Å of the sum of their covalent radii but not across four-membered rings, and their means are over the atoms. The mean bond length averages each kind of bond's median. The formation energy is from the elements' crystals and molecules, whose runs had their own cutoff and k-meshes, with no correction. The electrons' responses are plain r²SCAN's. The spectrum is of independent electrons on a finer mesh, with the empty bands raised by HSE06's shift. Tauc's line is fitted where α is 100,000 to 400,000 per cm. The index is at 1550 nm, from that spectrum alone. The index leaves out the defects' absorption, below the Tauc gap or under 0.25 eV in r²SCAN. A nearly gapless cell's index can be a fifth from the others'.", "check_against_measurements": {"summary": "Against measurements on chalcogenide films and glasses, this method's mean error, and its root-mean-square error in a change, were: density 3% low and 4% (32 cases, and 1 with no value); Young's modulus 14% low and 20% (32 cases); index 7% high and 11% (18 cases); dielectric constant κ 4% high and 24% (8 cases, and 2 with no value); Tauc gap 22% low and 29% (27 cases). Over amorphous materials of all sorts, they were 1% high and 2% for 50 bond lengths, and 1% high and 13% for 53 coordination numbers. Between like materials the Tauc gap did no better than predicting no change. There were too few cases to judge dielectric constant κ. No formation energy or thermal conductivity was compared.", "properties": {"density": {"bar": "met", "least_change_taken_as_resolved": "10%"}, "Young's modulus": {"bar": "missed, with an error in a change of 20%, against a bar of 13% and 44% for predicting no change", "least_change_taken_as_resolved": "22%"}, "refractive index": {"bar": "missed, with an error in a change of 11%, against a bar of 3.5% and 22% for predicting no change", "least_change_taken_as_resolved": "13%"}, "mean bond length": {"bar": "missed, with an error in a change of 2.7% among films, against a bar of 2% and 22% for predicting no change", "least_change_taken_as_resolved": "4%"}, "mean coordination number": {"bar": "missed, with an error in a change of 13% (15% among films), against a bar of 10% and 69% for predicting no change", "least_change_taken_as_resolved": "17%"}}, "failed": {"Tauc gap, between like materials": "an error in a change of 29%, against a bar of 9% and 24% for predicting no change"}}, "atoms_in_the_cell": {"Ge": 13, "Se": 47, "Si": 18, "Te": 22}, "density_g_per_cm3": 4.192, "youngs_modulus_gpa": 15.347, "mean_coordination": 2.68, "mean_bond_length_angstrom": 2.439, "formation_energy_ev_per_atom": -0.22, "refractive_index": 2.892, "tauc_gap_ev": 1.034, "bulk_modulus_gpa": 14.039, "shear_modulus_gpa": 5.823, "hse06_gap_between_levels_at_gamma_ev": 1.162, "failures": ["It gave no response to a field. The electrons didn't reach self-consistency."], "structure_from_the_learned_potential": {"cubic_cell_side_angstrom": 14.62, "positions_angstrom": {"Ge": [[4.682, 7.908, 4.649], [2.628, 7.488, 12.936], [12.269, 7.129, 2.968], [13.978, 5.315, 6.939], [14.345, 4.804, 3.236], [7.586, 7.468, 5.797], [4.614, 11.168, 9.094], [0.226, 7.654, 9.465], [13.543, 14.326, 8.445], [13.361, 1.885, 5.175], [12.446, 2.098, 8.526], [3.014, 13.488, 1.025], [5.092, 13.567, 3.992]], "Se": [[1.93, 2.872, 12.01], [8.452, 1.665, 5.693], [6.816, 7.727, 3.581], [3.872, 1.896, 8.783], [4.307, 5.793, 12.89], [8.568, 10.623, 0.889], [7.455, 2.229, 0.003], [9.021, 5.552, 6.202], [5.067, 5.29, 9.716], [1.385, 12.149, 14.455], [2.889, 14.135, 11.763], [7.783, 3.238, 9.084], [6.958, 8.894, 12.428], [11.154, 4.795, 14.015], [8.359, 7.194, 9.434], [8.453, 6.851, 0.689], [11.106, 1.304, 14.061], [11.677, 12.807, 7.736], [8.525, 14.29, 9.161], [5.75, 12.366, 10.832], [8.772, 13.475, 13.271], [11.887, 13.956, 11.025], [1.324, 6.354, 11.224], [5.446, 7.363, 6.869], [11.633, 2.929, 6.405], [10.569, 8.103, 12.338], [14.35, 14.595, 6.108], [5.593, 1.352, 3.112], [2.908, 1.192, 0.506], [8.137, 4.05, 2.956], [3.245, 9.618, 12.169], [14.185, 0.68, 13.536], [5.387, 9.186, 1.018], [5.218, 14.414, 6.275], [6.71, 11.787, 3.738], [9.044, 0.14, 2.344], [11.947, 8.298, 0.915], [11.959, 4.763, 3.067], [7.947, 5.209, 12.258], [1.007, 4.14, 1.34], [12.581, 6.724, 9.226], [9.403, 11.114, 10.334], [5.653, 3.747, 5.893], [11.135, 3.339, 10.2], [14.578, 7.137, 3.599], [12.22, 12.207, 14.234], [5.617, 2.097, 11.795]], "Si": [[9.044, 0.605, 0.092], [14.104, 13.397, 0.193], [10.4, 13.031, 9.569], [2.495, 5.87, 1.601], [7.867, 3.845, 5.231], [7.595, 12.243, 9.497], [12.873, 4.778, 10.424], [3.549, 1.574, 11.033], [7.446, 8.821, 0.033], [5.597, 3.075, 9.736], [7.679, 1.938, 2.232], [7.335, 5.266, 10.069], [10.543, 6.955, 14.307], [11.021, 13.845, 13.113], [1.795, 0.943, 13.185], [6.44, 11.171, 1.523], [6.196, 1.608, 5.383], [8.49, 7.364, 11.722]], "Te": [[1.048, 10.13, 5.333], [3.162, 5.85, 4.053], [14.375, 10.493, 2.894], [4.785, 5.405, 0.751], [3.612, 10.33, 4.432], [0.889, 11.888, 10.216], [0.815, 3.523, 5.238], [9.066, 9.522, 6.464], [6.633, 11.159, 7.398], [3.961, 8.782, 9.838], [0.05, 3.59, 8.985], [2.484, 13.587, 3.561], [1.512, 7.961, 0.595], [2.56, 12.475, 8.118], [1.538, 6.91, 7.387], [11.524, 8.348, 5.257], [5.451, 13.063, 0.176], [13.736, 10.023, 9.4], [13.464, 5.352, 12.84], [12.728, 1.676, 2.671], [13.878, 13.704, 2.741], [11.98, 10.895, 4.154]]}}, "structure_relaxed_by_dft": {"cubic_cell_side_angstrom": 14.669, "positions_angstrom": {"Ge": [[4.81, 7.841, 4.543], [2.662, 7.587, 12.983], [11.579, 6.866, 2.783], [13.929, 5.369, 6.877], [14.191, 4.654, 3.107], [7.744, 7.457, 5.717], [4.645, 11.294, 9.097], [0.229, 7.843, 9.429], [13.713, 14.486, 8.782], [13.367, 1.775, 5.441], [12.534, 2.197, 8.777], [3.0, 13.364, 1.242], [5.718, 13.741, 3.62]], "Se": [[1.925, 2.802, 12.196], [8.438, 1.768, 5.624], [6.948, 7.474, 3.501], [3.88, 1.799, 8.925], [4.246, 5.811, 12.868], [8.497, 10.572, 0.789], [7.551, 2.466, 14.63], [9.201, 5.594, 6.221], [5.086, 5.269, 9.664], [1.363, 12.081, 14.583], [2.955, 14.142, 11.961], [7.789, 3.194, 9.103], [6.957, 8.903, 12.311], [11.352, 4.99, 13.937], [8.363, 7.209, 9.325], [8.502, 6.801, 0.44], [11.152, 1.307, 14.368], [11.857, 13.02, 7.94], [8.573, 14.381, 9.11], [5.785, 12.477, 10.848], [8.768, 13.629, 13.385], [11.856, 14.196, 11.203], [1.405, 6.527, 11.138], [5.622, 7.472, 6.804], [11.65, 2.881, 6.627], [10.594, 8.206, 12.196], [14.586, 0.034, 6.449], [5.435, 1.914, 3.036], [2.823, 1.029, 0.72], [8.373, 4.191, 2.948], [3.281, 9.741, 12.234], [14.236, 0.583, 13.663], [5.382, 8.935, 0.875], [5.301, 14.622, 6.156], [6.413, 11.118, 3.825], [8.737, 0.247, 2.387], [11.84, 8.469, 0.917], [11.942, 3.963, 2.889], [8.021, 5.253, 12.171], [0.981, 4.1, 1.305], [12.638, 6.874, 9.17], [9.445, 11.265, 10.418], [5.79, 3.971, 5.955], [11.249, 3.573, 10.368], [14.027, 6.971, 3.442], [12.205, 12.243, 14.356], [5.635, 2.161, 11.897]], "Si": [[8.992, 0.719, 0.167], [14.146, 13.35, 0.277], [10.451, 13.196, 9.693], [2.434, 5.853, 1.604], [7.971, 3.96, 5.202], [7.632, 12.351, 9.513], [13.008, 4.992, 10.446], [3.574, 1.54, 11.186], [7.447, 8.761, 14.541], [5.603, 3.052, 9.795], [7.539, 2.199, 2.221], [7.36, 5.267, 9.995], [10.619, 7.137, 14.215], [11.029, 13.95, 13.308], [1.805, 0.867, 13.381], [6.368, 10.885, 1.579], [6.149, 1.804, 5.294], [8.528, 7.411, 11.613]], "Te": [[1.106, 9.447, 5.507], [3.153, 5.813, 4.03], [14.654, 10.755, 3.219], [4.668, 5.287, 0.671], [3.733, 10.271, 4.412], [0.984, 12.021, 10.135], [0.688, 3.493, 5.166], [9.283, 9.471, 6.418], [6.666, 11.21, 7.463], [3.86, 8.932, 9.86], [0.127, 3.771, 9.01], [3.012, 13.527, 3.817], [1.461, 7.954, 0.572], [2.672, 12.666, 8.07], [1.537, 6.975, 7.298], [11.632, 8.441, 5.195], [5.434, 12.929, 0.374], [13.826, 10.216, 9.284], [13.636, 5.642, 12.824], [12.344, 1.369, 3.064], [14.123, 13.639, 2.825], [12.027, 10.969, 4.08]]}}, "run_times": ["melt and quench on a learned NEP in LAMMPS, and an anneal on PET-MAD-S 1.6, 6 runs (100 atoms): 1,164 to 1,375 s each on 4 vCPUs (AMD EPYC).", "r²SCAN+rVV10 relaxation in VASP, 6 runs (100 atoms): 798 to 1,440 s each on 16 vCPUs (AMD EPYC).", "r²SCAN response to a field in VASP, with no result, 3 runs: 124 to 8,610 s each on 16 vCPUs (AMD EPYC).", "r²SCAN+rVV10 elastic constants in VASP, 6 runs (100 atoms): 877 to 3,072 s each on 16 vCPUs (AMD EPYC).", "HSE06 levels in VASP, 4 runs (100 atoms): 154 to 1,009 s each on 16 vCPUs (AMD EPYC, Intel Xeon).", "r²SCAN optical spectrum in VASP, 4 runs (100 atoms): 622 to 1,215 s each on 16 vCPUs (AMD EPYC, Intel Xeon).", "r²SCAN response to a field in VASP (100 atoms): 2,161 s on 16 vCPUs (AMD EPYC).", "r²SCAN+rVV10 force constants in VASP (100 atoms): 485 s on 16 vCPUs (AMD EPYC)."]}